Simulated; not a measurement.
{"conductor": "NiSi (MnP type)", "space_group": "Pnma", "boundary": "(110) twin boundary", "disorientation_deg": 67, "guest": "H as an interstitial", "series": ["The resistance that guests add to the (110) twin boundary of NiSi (MnP type)", "The resistance that H adds to conductors' grain boundaries"], "method": "Landauer transmission at zero bias between two semi-infinite perfect crystals, from plane-wave PAW DFT in our DFT code, in r²SCAN, PBEsol and LAK (the meta-GGA of Lebeda, Aschebrock and Kümmel), all on one structure. The junction's potential comes from a slab of 139 atoms, with about 15 Å or more of each crystal, k-points that span 38 Å or more, a Gaussian smearing of 0.1 eV and no search for lower electronic states. The program then solved that slab again with Fermi–Dirac occupations at 300 K, on k-points that it chose for an error of 1% in the resistance (288 inequivalent ones in r²SCAN, where the table of runs counts the first run's). Each crystal's potential comes from a bulk run of its own. The plane waves fade out smoothly around 510 eV in r²SCAN, 480 eV in PBEsol and 570 eV in LAK. The conductance per area, G, is averaged over the electrons' energies at 300 K, with the atoms at rest, and is summed over 1,182 inequivalent k-points in r²SCAN, which the program refined. With G₁ and G₂ the perfect crystals' ballistic conductances, the specific resistance is 1/G − (1/G₁ + 1/G₂)/2, a formula that takes the arriving electrons' directions to be randomised. 1 fΩ m² is 10⁻¹⁵ Ω m². Those sizes and methods are of the cell with 2.94 guests per nm². The clean boundary has the same cutoffs, in its own repeat.", "structure_found_by": "The clean boundary is flat, ordered and at 0 K. 999 trials on interatomic potentials, ranked by the learned potential PET-MAD, proposed its forms, at the crystal's own composition. r²SCAN relaxed the best in a periodic bicrystal, whose boundaries are about 13 Å apart, and this is the lowest that ended soundly, or the simplest that ties with it. It was then set between two perfect crystals at r²SCAN's lattice, which were held at the offset of that bicrystal's grains, and r²SCAN relaxed the 18 Å between them again, in a slab with about 7 Å or more of each. At 1.47 guests per nm², a learned potential proposed the guest's sites, r²SCAN relaxed 15 of them, and the lowest sound one was taken. Each denser cell starts from that site in a smaller repeat, with no new search, so it needn't be the lowest form at its coverage, and whether it would form wasn't calculated. Every cell was relaxed as a bicrystal with guests at one of its two boundaries, whose grains could part and slide, and then between perfect crystals as the clean one was. The guests are an ordered array, and not a random one. The dilute guest had no moment over 0.1 μB, so no cell has spin.", "tests": "On 15 ordered grain boundaries in 11 conductors, 25 Å of each crystal in the slab changed the resistance by at most 0.5%. Relaxing a region about 10 Å thicker around each of those boundaries changed its resistance by at most 2%. As a second code, SIESTA with TBtrans repeated 200 of our smaller ordered boundaries in PBEsol, on the same structures and by the same formula. Of those, 95 had a guest, and 183 were drawn at random. It gave no result on 2 more. Our DFT code's whole resistance differed from SIESTA's by a median 1.3%, and by at most 20%. In seven null tests, in which the guest was the host's own atom in a shaken supercell, the resistance came within 1.5% of the clean boundary's, and our margin for a real change is twice that. Without the refined run, what the guests add in the main method moved by a median 0.2% of the clean boundary's resistance, and by at most 3%, in 51 cells of 19 cases. A null test at copper's coherent twin was then 3.6% off, so without that run the margin is 7% at a boundary that reflects under a tenth.", "lab_check": "We found no usable measurement of what a known amount of an impurity adds to a boundary's resistance. On elemental metals' clean boundaries this method missed its lab check, as in earlier studies, since real polycrystals resisted up to several times as much.", "the_dilute_site": {"about": "In r²SCAN, PBEsol and RPBE, on r²SCAN's structures, scaled to each method's lattice, at a fixed length and at 0 K. A negative energy favours the boundary over the guest's lowest such site in the bulk. In 20 tests, twice the area moved such an energy by about 0.04 eV on average (3 to 6% of the mean size), and by 0.2 eV at most. The lab check above isn't of these energies.", "sort": "an added atom", "distance_from_the_boundary's_plane_A": 2.62, "segregation_energy_eV": {"r²SCAN": -0.06, "PBEsol": -0.05, "RPBE": -0.06}}, "by_coverage": [{"guests_per_nm2": 1.47, "guests'_spacing_along_their_rows_and_between_those_A": [8.3, 8.2], "results": {"r²SCAN": {"specific_resistance_fOhm_m2": 1.18, "conductance_per_fOhm_m2": 0.3536, "perfect_crystal's_ballistic_conductance_per_fOhm_m2": 0.605, "percent_of_channels_reflected": 41.6, "program's_estimate_of_the_k_sum's_error_in_the_conductance_percent": 0.6}, "PBEsol": {"specific_resistance_fOhm_m2": 1.16, "conductance_per_fOhm_m2": 0.3602, "perfect_crystal's_ballistic_conductance_per_fOhm_m2": 0.617, "percent_of_channels_reflected": 41.6, "program's_estimate_of_the_k_sum's_error_in_the_conductance_percent": 0.6}, "LAK": {"specific_resistance_fOhm_m2": 1.19, "conductance_per_fOhm_m2": 0.3495, "perfect_crystal's_ballistic_conductance_per_fOhm_m2": 0.599, "percent_of_channels_reflected": 41.7, "program's_estimate_of_the_k_sum's_error_in_the_conductance_percent": 0.6}}, "clean_boundary's_specific_resistance_fOhm_m2": {"r²SCAN": 1.17, "PBEsol": 1.15, "LAK": 1.18}, "added_resistance_fOhm_m2": {"r²SCAN": 0.01, "PBEsol": 0.01, "LAK": 0.01}, "added_as_percent_of_the_clean": {"r²SCAN": 1, "PBEsol": 1, "LAK": 1}, "agreement": "The change is within our margin of 3% in every method.", "in_r²SCAN": {"guest's_neighbours_within_1.25_times_its_shortest_bonds_A": {"Ni": [1.66, 1.73, 1.83], "Si": [1.88, 1.99]}, "widening_over_the_clean_boundary_A": 0.04, "grains'_slide_from_the_start_A": 0.01, "largest_change_in_a_distance_under_3.5_A_from_the_start_A": 0.01, "guest's_Bader_charge_e": -0.3}}, {"guests_per_nm2": 2.94, "guests'_spacing_along_their_rows_and_between_those_A": [5.6, 6.1], "results": {"r²SCAN": {"specific_resistance_fOhm_m2": 1.2, "conductance_per_fOhm_m2": 0.3503, "perfect_crystal's_ballistic_conductance_per_fOhm_m2": 0.605, "percent_of_channels_reflected": 42.1, "program's_estimate_of_the_k_sum's_error_in_the_conductance_percent": 0.6}, "PBEsol": {"specific_resistance_fOhm_m2": 1.18, "conductance_per_fOhm_m2": 0.3571, "perfect_crystal's_ballistic_conductance_per_fOhm_m2": 0.616, "percent_of_channels_reflected": 42.1, "program's_estimate_of_the_k_sum's_error_in_the_conductance_percent": 0.6}, "LAK": {"specific_resistance_fOhm_m2": 1.22, "conductance_per_fOhm_m2": 0.3458, "perfect_crystal's_ballistic_conductance_per_fOhm_m2": 0.599, "percent_of_channels_reflected": 42.3, "program's_estimate_of_the_k_sum's_error_in_the_conductance_percent": 0.6}}, "clean_boundary's_specific_resistance_fOhm_m2": {"r²SCAN": 1.17, "PBEsol": 1.15, "LAK": 1.18}, "added_resistance_fOhm_m2": {"r²SCAN": 0.03, "PBEsol": 0.03, "LAK": 0.04}, "added_as_percent_of_the_clean": {"r²SCAN": 3, "PBEsol": 3, "LAK": 3}, "agreement": "The change is within our margin of 3% in some of the methods.", "in_r²SCAN": {"guest's_neighbours_within_1.25_times_its_shortest_bonds_A": {"Ni": [1.66, 1.7, 1.86], "Si": [1.89, 1.97]}, "widening_over_the_clean_boundary_A": 0.07, "grains'_slide_from_the_start_A": 0.04, "largest_change_in_a_distance_under_3.5_A_from_the_start_A": 0.1, "guest's_Bader_charge_e": -0.29}}], "the_boundary": {"about": "In r²SCAN, for the clean boundary in the periodic bicrystal. A bond joins unlike atoms within 2.94 Å. An atom is disturbed if its neighbours lie, as a root mean square, over a tenth of the shortest bond from their places in either grain.", "lattice_constants_A": [5.111, 3.345, 5.569], "energy_J_m2": 0.647, "excess_volume_A3_per_A2": -0.05, "repeat's_area_A2": 34.0, "the_boundary's_plane_is": "a glide plane", "disturbed_atoms_per_nm2": 35.3, "net_bonds_missing_per_nm2": 0.0, "shortest_distances_A": {"bicrystal": {"Ni–Ni": 2.6, "Ni–Si": 2.25, "Si–Si": 2.5}, "bulk": {"Ni–Ni": 2.64, "Ni–Si": 2.26, "Si–Si": 2.65}}}, "structure_at_2.94_guests_per_nm2": {"guest's_place_among_the_atoms_between_counted_from_0": 33, "repeat_in_the_plane_A": [[5.5689, 0.0, 0.0], [0.0, 6.1081, 0.0]], "lower_crystal": {"fills_the_heights_below_A": 3.471, "vectors_A": [[5.5689, 0.0, 0.0], [0.0, 6.1081, 0.0], [0.0, -1.8314, 2.7987]], "atoms_A": [["Ni", 8.009, 5.069, 5.592], ["Ni", 5.225, 6.226, 8.348], ["Ni", 5.905, 8.364, 9.747], ["Ni", 8.689, 7.207, 6.991], ["Si", 4.637, 5.801, 6.071], ["Si", 7.421, 5.494, 7.869], ["Si", 9.277, 7.632, 9.268], ["Si", 6.493, 7.939, 7.47]]}, "atoms_between_A": [["Si", 3.71, 5.195, 3.677], ["Ni", 0.34, 5.92, 4.151], ["Ni", 3.126, 2.941, 4.185], ["Si", 0.931, 3.673, 4.674], ["Si", 1.86, 1.223, 5.061], ["Ni", 5.225, 1.963, 5.536], ["Ni", 2.442, 5.076, 5.607], ["Si", 4.644, 5.804, 6.07], ["Si", 3.715, 3.362, 6.462], ["Ni", 0.335, 4.088, 6.966], ["Ni", 3.123, 1.103, 6.993], ["Si", 0.928, 1.827, 7.44], ["Si", 1.841, 5.513, 7.893], ["Ni", 5.225, 0.12, 8.336], ["Ni", 2.438, 3.249, 8.367], ["Si", 4.637, 4.001, 8.905], ["Si", 3.686, 1.528, 9.256], ["Ni", 0.328, 2.265, 9.673], ["Ni", 3.134, 5.409, 9.804], ["Si", 0.89, 6.091, 10.305], ["Si", 1.836, 3.705, 10.594], ["Ni", 2.39, 1.449, 11.199], ["Ni", 5.244, 4.335, 11.238], ["Si", 4.53, 2.158, 11.555], ["Si", 3.749, 5.864, 12.111], ["Ni", 3.1, 3.653, 12.534], ["Ni", 0.305, 0.608, 12.565], ["Si", 0.949, 2.845, 12.881], ["Si", 1.783, 5.238, 13.535], ["Ni", 2.455, 1.33, 13.842], ["Ni", 5.207, 4.53, 13.872], ["Si", 4.597, 0.644, 14.488], ["Si", 3.762, 3.076, 14.771], ["H", 1.995, 2.297, 15.164], ["Ni", 0.346, 2.324, 15.323], ["Ni", 3.097, 5.326, 15.442], ["Si", 0.869, 4.581, 15.834], ["Si", 1.772, 0.82, 16.326], ["Ni", 2.421, 3.156, 16.758], ["Ni", 5.18, 0.172, 16.755], ["Si", 4.597, 2.434, 17.225], ["Si", 3.679, 4.855, 17.686], ["Ni", 0.308, 4.129, 18.111], ["Ni", 3.089, 1.021, 18.162], ["Si", 0.878, 0.28, 18.695], ["Si", 1.827, 2.736, 19.05], ["Ni", 5.19, 2.007, 19.524], ["Ni", 2.41, 4.997, 19.589], ["Si", 4.616, 4.258, 20.06], ["Si", 3.682, 0.599, 20.458], ["Ni", 0.308, 5.976, 20.949], ["Ni", 3.091, 2.846, 20.973], ["Si", 0.895, 2.123, 21.452]], "upper_crystal": {"fills_the_heights_above_A": 21.658, "vectors_A": [[-5.5689, 0.0, 0.0], [0.0, -6.1081, 0.0], [0.0, 1.8314, 2.7987]], "atoms_A": [["Ni", -2.482, 1.013, 18.181], ["Ni", 0.303, -0.144, 20.937], ["Ni", -0.378, -2.282, 22.336], ["Ni", -3.162, -1.125, 19.58], ["Si", 0.891, 0.281, 18.66], ["Si", -1.894, 0.588, 20.458], ["Si", -3.75, -1.55, 21.857], ["Si", -0.965, -1.857, 20.059]]}}, "run_times": ["r²SCAN relaxation between two leads, in our DFT code, 3 runs (92 to 185 atoms): 12 to 16 s each on one H200.", "r²SCAN relaxation of a bicrystal and its third vector, in our DFT code, 2 runs (144 to 145 atoms): 10 to 15 s each on one H200.", "r²SCAN transmission in our DFT code, 3 runs (138 to 277 atoms): 259 to 3,910 s each on one H200.", "PBEsol transmission in our DFT code, 3 runs (138 to 277 atoms): 218 to 2,923 s each on one H200.", "LAK transmission in our DFT code, 3 runs (138 to 277 atoms): 341 to 4,519 s each on one H200.", "r²SCAN relaxation of a bicrystal and its third vector, in our DFT code, 2 runs (72 to 73 atoms): 44 to 128 s each on 16 vCPUs (AMD EPYC)."]}